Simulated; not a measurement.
{"capacitor": "A film of tetragonal (P4mm) BaTiO₃ (001), 17 cation planes thick, ending in BaO, at the polar bulk's lattice, between Rh-ended RhAl(001) electrodes", "model": "It's a periodic stack at 0 K, which starts as one domain with abrupt, coherent interfaces, though the search may move their outermost anions. One slab of the electrode joins the film's top to the next image's bottom, which shorts the capacitor. The cell's area is 15.7 Å², each plane has 1 of the film's cations, and the electrodes are strained onto it. All but three planes at each face of the film move sideways as one, so in its middle the octahedra can't tilt, nor the film polarise in its plane. Each electrode is centred on the fourfold axis of a simple perovskite's cell, and the stack is held to whatever symmetry it has.", "method": "Plane-wave PAW DFT in VASP 6.6.1 at 520 eV, with 6 irreducible k-points, Gaussian smearing of 0.15 eV and no spin. For each face the learned potential PET-MAD proposed structures, from the registries that keep a simple perovskite's fourfold axis, at one orientation of the electrode. The whole stack's atoms and its third cell vector were then relaxed in r²SCAN+rVV10, with PET-MAD proposing the steps. Every other method is a single point on that structure. A barrier is the distance from the Fermi level to the film's band edge, extrapolated to its outermost cations along the straight line of the electrostatic potential at its middle's atoms, whose slope is the field. In a polar (001) fluorite that line is fitted with a tail from each face, which falls to 31% a plane, so its field is the one that the middle would have without the faces' distortions. r²SCAN+rVV10's edges are those of a crystal that repeats the film's middle, on a Γ-centred mesh and without spin–orbit coupling. Each other method's edges are those, moved by its difference from r²SCAN+rVV10 in the bulk. r²SCAN+rVV10, PBEsol, LDA and RPBE, whose gaps are too small, are each self-consistent in the whole stack, as is TASK, whose gap is wider. The values with HSE06's edges keep r²SCAN+rVV10's potential and Fermi level in the stack. The polarisation is the Berry phase of the crystal that repeats the middle, and the displacement field adds the electrons' response to the film's field, by PBEsol's optical permittivity. A layer's offset is null where it lacks a fifth or more of the bulk's anions. A contact is a pair within 1.2 times the sum of its covalent radii, and isn't a bond where anions lie between two metals.", "known_errors": "These ideal interfaces miss our marks against measured ones, which are rough, oxidised and full of defects. Our 52 barriers with HSE06's edges are a mean of 0.6 eV (28%) off, counting three that we couldn't calculate as wholly wrong, and their changes between electrodes 0.47 eV (94%), with 71% of signs right. In GaN the Fermi level always came out too near the valence band, by up to 1.2 eV. In our own tests, HSE06 in the whole stack differed from its edges alone by a mean of 0.15 eV, and by up to 0.7 (25%). An electrode twice as thick moved two stacks' barriers by up to 0.07 eV (3%), and Quantum ESPRESSO matched VASP's PBEsol barriers to a mean of 0.01 eV (under 1%). The barriers' changes on switching also miss our mark. Eight are a mean of 0.7 eV (130%) from measured ones, which is worse than guessing no change. SrRuO₃'s screening length on BaTiO₃ is 2.1 and 3.4 times two measured ones. An electrode twice as thick moved two stacks' changes by 0.05 eV (14 and 10%). Faces of nearly the same energy can have very different barriers, and the search can miss a lower one. Between HfO₂, Hf₀.₅Zr₀.₅O₂ and ZrO₂ on one electrode, beyond the usual shift between those films, 30% of the barriers differed by over 0.25 eV (14% of their mean), and the worst by 2.5 eV, which can reverse the change on switching. So such a difference may come from the face that was found, and not from the film or electrode.", "numerical_checks": "The relaxation took 6 DFT points, and left a largest force of 0.020 eV/Å. A single point with spin ended with moments of up to 0.28 µB, on Rh, and an energy 0.010 eV a cell lower. A finer k-mesh moves PBEsol's barriers by up to 0.021 eV (1.2% of its gap), and the voltage across the film from 0.090 to 0.114 V (by 27%). Spin moves r²SCAN+rVV10's barriers by up to 0.012 eV (0.5% of its gap), and the voltage across the film from 0.044 to 0.027 V (by 39%).", "doubts": ["The electrode is strained by up to 5.7%.", "Some of these results are doubtful; see the notes after them."], "the_film's_bulk": {"lattice": "stress-free", "atoms_in_its_cell": 5, "that_cell's_r²SCAN+rVV10_edges_A": [3.965, 3.965, 4.061], "angles_deg": [90.0, 90.0, 90.0], "gaps_eV": {"r²SCAN+rVV10": 2.23, "PBEsol": 1.83, "LDA": 1.78, "RPBE": 1.91, "TASK": 2.62, "HSE06": 3.33}, "the_polar_phase's_r²SCAN+rVV10_polarisation_across_the_film_uC_per_cm2": 34.4, "its_PBEsol_optical_permittivity": 5.65}, "the_electrodes": {"crystal": "CsCl-type RhAl", "face": "Rh-ended RhAl(001)", "r²SCAN+rVV10_bulk_a_b_c_A": [2.975, 2.975, 2.975], "principal_strains_to_fit_the_film_percent": [-5.7, -5.7], "atomic_planes": 7, "atoms_in_its_first_plane": {"Rh": 2}}, "on_switching": {"about": "The downward state is the upward one inverted. Each electrode keeps one registry in both polarities, but its bonding can change. The effective screening length is ε₀ times the barrier's change over the displacement field's, and is negative where that bonding outweighs the imperfect screening.", "either_electrode": {"electron_barrier_with_the_polarisation_pointing_away_less_towards_it_eV": {"r²SCAN+rVV10": -0.04, "PBEsol": -0.09, "LDA": -0.05, "RPBE": -0.06, "TASK": 0.06, "the_methods_agree_in_sign": "no", "PBEsol_on_a_finer_k-mesh": -0.11, "r²SCAN+rVV10_with_spin": -0.03}, "r²SCAN+rVV10_effective_screening_length_A": -0.006}}, "polarised_upwards": {"outcome": "It stays polar, with 102% of the bulk's polarisation across its middle.", "between_the_outermost_cation_planes_A": 32.38, "barriers_at_the_bottom_and_top_eV": {"HSE06's edges on r²SCAN+rVV10's line-up": {"for_electrons": [0.82, 0.86], "for_holes": [2.52, 2.47]}, "r²SCAN+rVV10": {"for_electrons": [0.42, 0.47], "for_holes": [1.8, 1.76]}, "PBEsol": {"for_electrons": [0.32, 0.41], "for_holes": [1.51, 1.42]}, "LDA": {"for_electrons": [0.28, 0.33], "for_holes": [1.5, 1.45]}, "RPBE": {"for_electrons": [0.37, 0.43], "for_holes": [1.54, 1.48]}, "TASK": {"for_electrons": [0.56, 0.5], "for_holes": [2.07, 2.13]}, "PBEsol_on_a_finer_k-mesh": {"for_electrons": [0.31, 0.43], "for_holes": [1.51, 1.4]}, "r²SCAN+rVV10_with_spin": {"for_electrons": [0.43, 0.46], "for_holes": [1.8, 1.77]}}, "upward_field_in_the_film_MV_per_cm": {"r²SCAN+rVV10": 0.1, "PBEsol": 0.3, "LDA": 0.2, "RPBE": 0.2, "TASK": -0.2}, "r²SCAN+rVV10_in_the_middle": {"upward_polarisation_of_its_structure_at_no_field_uC_per_cm2": 35.1, "upward_displacement_field_uC_per_cm2": 35.1, "strain_across_the_film_percent": 0.1}, "r²SCAN+rVV10_cation_planes_from_the_bottom": {"height_A": [0.0, 1.94, 3.94, 6.03, 7.99, 10.09, 12.06, 14.16, 16.13, 18.23, 20.19, 22.29, 24.25, 26.36, 28.32, 30.44, 32.38], "cations'_offset_above_their_layer's_anions_A": [0.34, 0.1, 0.15, 0.14, 0.13, 0.14, 0.13, 0.15, 0.13, 0.14, 0.13, 0.14, 0.13, 0.14, 0.13, 0.14, 0.13], "that_offset_in_the_bulk_A": [0.13, 0.14, 0.13, 0.14, 0.13, 0.14, 0.13, 0.14, 0.13, 0.14, 0.13, 0.14, 0.13, 0.14, 0.13, 0.14, 0.13], "states_at_the_Fermi_level_per_eV_and_cation": [0.034, 0.019, 0.00038, 0.0011, 9.4e-06, 8.2e-05, 5.3e-07, 4.5e-06, 4.2e-08, 4.8e-06, 1.4e-07, 8.8e-05, 4.1e-06, 0.0013, 0.00036, 0.021, 0.042], "cations'_mean_Bader_charge_e": [1.47, 2.27, 1.56, 2.28, 1.56, 2.29, 1.56, 2.29, 1.56, 2.29, 1.56, 2.29, 1.56, 2.29, 1.56, 2.27, 1.5]}, "r²SCAN+rVV10_interfaces": {"bottom": {"outermost_cations_to_the_electrode's_first_plane_A": 2.59, "that_plane's_buckling_A": 0.24, "outermost_non-metals'_heights_beyond_those_cations_A": {"O": [0.34]}, "contacts_from_the_film_to_the_electrode": [{"pair": "O–Rh", "per_nm2": 6.4, "shortest_and_mean_A": [2.13, 2.13]}, {"pair": "Ba–Rh", "per_nm2": 31.8, "shortest_and_mean_A": [2.71, 3.53]}], "Bader_charge_of_the_electrode's_nearer_half_e_per_nm2": 0.8, "outermost_non-metals'_mean_Bader_charges_e": {"O": -1.24}, "search": "Of 4 structures relaxed on PET-MAD, no other was distinct and low enough to try in DFT."}, "top": {"outermost_cations_to_the_electrode's_first_plane_A": 3.02, "that_plane's_buckling_A": 0.05, "outermost_non-metals'_heights_beyond_those_cations_A": {"O": [-0.13]}, "contacts_from_the_film_to_the_electrode": [{"pair": "Ba–Rh", "per_nm2": 31.8, "shortest_and_mean_A": [3.04, 3.89]}], "Bader_charge_of_the_electrode's_nearer_half_e_per_nm2": -1.63, "outermost_non-metals'_mean_Bader_charges_e": {"O": -1.23}, "search": "Of 4 structures relaxed on PET-MAD, no other was distinct and low enough to try in DFT."}}, "r²SCAN+rVV10_structure": {"formula": "Ba9O25Ti8Rh8Al6", "cell_A": [[3.965, 0.0, 0.0], [0.0, 3.965, 0.0], [0.0, 0.0, 47.361]], "atoms_x_y_z_A": "Rh 0.00 0.00 -5.69; Rh 1.98 1.98 -5.65; Al 1.98 0.00 -4.07; Al 0.00 1.98 -4.07; Rh 0.00 0.00 -2.71; Rh 1.98 1.98 -2.47; O 1.98 1.98 -0.34; Ba 0.00 0.00 0.00; O 1.98 0.00 1.84; O 0.00 1.98 1.84; Ti 1.98 1.98 1.94; O 1.98 1.98 3.78; Ba 0.00 0.00 3.94; O 1.98 0.00 5.89; O 0.00 1.98 5.89; Ti 1.98 1.98 6.03; O 1.98 1.98 7.86; Ba 0.00 0.00 7.99; O 1.98 0.00 9.95; O 0.00 1.98 9.95; Ti 1.98 1.98 10.09; O 1.98 1.98 11.93; Ba 0.00 0.00 12.06; O 1.98 0.00 14.02; O 0.00 1.98 14.02; Ti 1.98 1.98 14.16; O 1.98 1.98 16.00; Ba 0.00 0.00 16.13; O 1.98 0.00 18.08; O 0.00 1.98 18.08; Ti 1.98 1.98 18.23; O 1.98 1.98 20.06; Ba 0.00 0.00 20.19; O 1.98 0.00 22.15; O 0.00 1.98 22.15; Ti 1.98 1.98 22.29; O 1.98 1.98 24.12; Ba 0.00 0.00 24.25; O 1.98 0.00 26.21; O 0.00 1.98 26.21; Ti 1.98 1.98 26.36; O 1.98 1.98 28.19; Ba 0.00 0.00 28.32; O 1.98 0.00 30.30; O 0.00 1.98 30.30; Ti 1.98 1.98 30.44; O 1.98 1.98 32.24; Ba 0.00 0.00 32.38; Rh 1.98 1.98 35.37; Rh 0.00 0.00 35.42; Al 1.98 0.00 36.89; Al 0.00 1.98 36.89; Rh 0.00 0.00 38.55; Rh 1.98 1.98 38.55; Al 1.98 0.00 40.10; Al 0.00 1.98 40.10"}}, "notes_on_the_results": {"doubts": ["In this stack, in LDA a band edge at a face is within 0.3 eV of the Fermi level or past it, which may pin that method there."]}, "run_times": ["r²SCAN+rVV10 relaxation of the film's bulk crystal in VASP (5 atoms): 494 s on 32 vCPUs (AMD EPYC).", "r²SCAN+rVV10, PBEsol, LDA, RPBE, TASK band edges of the film's bulk crystal in VASP (5 atoms): 51 s on 32 vCPUs (AMD EPYC).", "HSE06 band edges of the film's bulk crystal in VASP (5 atoms): 881 s on 32 vCPUs (AMD EPYC).", "r²SCAN+rVV10 Berry phases and PBEsol optical permittivity of the film's bulk crystal in VASP (5 atoms): 1,003 s on 32 vCPUs (AMD EPYC).", "r²SCAN+rVV10 relaxation of an electrode's bulk crystal in VASP (2 atoms): 98 s on 16 vCPUs (AMD EPYC).", "search for an interface's structure with the learned potential PET-MAD, 2 runs (31 atoms): 24 to 27 s each on 8 vCPUs (Intel Xeon).", "first relaxation of a capacitor with the learned potential PET-MAD (56 atoms): 13 s on 8 vCPUs (Intel Xeon).", "r²SCAN+rVV10 relaxation of a capacitor in VASP, with steps from PET-MAD (56 atoms): 1,420 s on 32 vCPUs (Intel Xeon).", "r²SCAN+rVV10 single point of a capacitor in VASP, with Bader charges by critic2 (56 atoms): 405 s on 32 vCPUs (Intel Xeon).", "PBEsol, LDA, RPBE single points of a capacitor in VASP (56 atoms): 306 s on 32 vCPUs (AMD EPYC).", "PBEsol single point of a capacitor in VASP (56 atoms): 291 s on 32 vCPUs (AMD EPYC).", "r²SCAN+rVV10 single point of a capacitor with spin in VASP (56 atoms): 871 s on 32 vCPUs (AMD EPYC).", "TASK single point of a capacitor in VASP (56 atoms): 302 s on 32 vCPUs (AMD EPYC).", "r²SCAN+rVV10 band edges and Berry phase of a crystal that repeats the film's middle in VASP (5 atoms): 124 s on 32 vCPUs (AMD EPYC)."]}